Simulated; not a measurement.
{"material": "GaN with Li on 8.33% of the cation sites and Si on 16.7% of the cation sites, stress-free", "wanted": "its permittivity, stiffness and piezoelectric constants", "series": ["GaN with 4 Li on cation sites and 8 X on cation sites, in a cell of 48 formula units, stress-free: the element X changes", "GaN with n Li on cation sites and 2n Si on cation sites, in a cell of 48 formula units, stress-free: the number n changes"], "method": "Plane-wave PAW DFT in our DFT code, at 0 K, in a neutral periodic cell of 48 formula units, Ga36Si8Li4N48, with a smooth cutoff centred at 570 eV (510 in HSE06). Structures were searched with the learned potential PET-MAD, and relaxed on the forces of r²SCAN+rVV10. The cations are in one fixed quasi-random arrangement. The cell's a and c are relaxed, and it keeps its hexagonal shape. Values in r²SCAN, PBEsol, LDA and HSE06 are each relaxed again in that functional, on its own lattice. Gaps are between the last filled and the first empty level on four k-points that include Γ, after a search for lower electronic states. Optical permittivities and Born charges are by perturbation theory, on k-points that our DFT code refines. The ions' harmonic response, the stiffness and the Berry phases are by finite differences on a shifted 2×2×2 k-mesh, and in HSE06 on those four points.", "definitions": "Permittivities are relative and at fixed strain, stiffnesses are at fixed field, and piezoelectric constants are the proper ones. All are those of one domain, with no part from moving walls, hopping defects or a change of phase. Axis 3 is c, from a cation to the anion that it bonds along c, and the tensors are averaged about it. d33f = e33/C33 and e31f = e31 − e33·C13/C33 are a clamped film's, kt² = e33²/(e33² + ε₀·ε33·C33), and the sound speed is the longitudinal one at open circuit. The effective polar frequency is that at which one vibration with all the Born charges' strength would give the ions' part of the permittivity. The shifts are means along axis 3, for a field or a strain along it, and linearity is tested only there. Coordinations are Hoppe's effective ones.", "known_errors": ["Mean errors of r²SCAN+rVV10 against measurements at room temperature, with marks that were set beforehand: undoped wurtzites' stiffness, 5% on 15 values (mark 10%); undoped wurtzites' piezoelectric constants, 17% on 6 values (mark 20%); undoped wurtzites' static permittivity, 8% on 5 values (mark 15%); d33 in wurtzite alloys other than AlScN, 57% on 4 values (mark 30%), which misses; their gain in d33, 37% on 6 changes with doping (mark 50%); wurtzites' optical permittivity, 12% on 11 values (mark 10%) and 37% on 5 changes with doping (mark 50%), which misses.", "For GaN alone, the sizes were off by these amounts: static permittivity +0 to +1% (2 values); stiffness −2 to +5% (5 values); optical permittivity +1% (1 value).", "Most alloys' measured values are films' or resonators', and laboratories differ by up to about half, so that error may not all be the method's. Strained films, GaN's piezoelectric constants and hosts other than AlN, GaN and ZnO weren't checked against measurements.", "Against denser k-meshes, in three alloys, the semilocal permittivities, stiffnesses and e33 moved by 0.2% at most, and the shears' e by under 2%.", "In 8 polar cells VASP, along our DFT code's patterns of shifts, differed on average by 12.6% in the ions' part of ε33, 1.2% in e33 and 0.3% in C33.", "In 12 nitride alloys, the standard deviation between two or three quasi-random arrangements was 0 to 8% in e33, 1 to 12% in d33f and 0 to 5% in ε33."], "phases": {"wurtzite": {"static_permittivity_33": {"r²SCAN+rVV10": 10.31, "r²SCAN": 10.39, "PBEsol": 10.95, "LDA": 10.54, "HSE06": 10.11}, "static_permittivity_11": {"r²SCAN+rVV10": 9.65, "r²SCAN": 9.72, "PBEsol": 10.24, "LDA": 9.87, "HSE06": 9.44}, "optical_permittivity_33": {"r²SCAN+rVV10": 5.26, "r²SCAN": 5.24, "PBEsol": 5.72, "LDA": 5.56, "HSE06": 4.99}, "optical_permittivity_11": {"r²SCAN+rVV10": 5.11, "r²SCAN": 5.1, "PBEsol": 5.56, "LDA": 5.4, "HSE06": 4.86}, "e33_C_per_m2": {"r²SCAN+rVV10": 0.8, "r²SCAN": 0.73, "PBEsol": 0.78, "LDA": 0.85, "HSE06": 0.77}, "e31_C_per_m2": {"r²SCAN+rVV10": -0.38, "r²SCAN": -0.34, "PBEsol": -0.37, "LDA": -0.41, "HSE06": -0.36}, "e15_C_per_m2": {"r²SCAN+rVV10": -0.28, "r²SCAN": -0.25, "PBEsol": -0.28, "LDA": -0.31, "HSE06": -0.27}, "d33_pm_per_V": {"r²SCAN+rVV10": 2.7, "r²SCAN": 2.5, "PBEsol": 2.8, "LDA": 2.9, "HSE06": 2.6}, "d31_pm_per_V": {"r²SCAN+rVV10": -1.3, "r²SCAN": -1.2, "PBEsol": -1.4, "LDA": -1.4, "HSE06": -1.3}, "d15_pm_per_V": {"r²SCAN+rVV10": -2.9, "r²SCAN": -2.6, "PBEsol": -3.1, "LDA": -3.2, "HSE06": -2.7}, "d33f_pm_per_V": {"r²SCAN+rVV10": 2.08, "r²SCAN": 1.93, "PBEsol": 2.16, "LDA": 2.19, "HSE06": 2.02}, "e31f_C_per_m2": {"r²SCAN+rVV10": -0.57, "r²SCAN": -0.51, "PBEsol": -0.56, "LDA": -0.61, "HSE06": -0.54}, "thickness_coupling_kt2_percent": {"r²SCAN+rVV10": 1.8, "r²SCAN": 1.5, "PBEsol": 1.7, "LDA": 2.0, "HSE06": 1.7}, "C33_GPa": {"r²SCAN+rVV10": 385, "r²SCAN": 380, "PBEsol": 362, "LDA": 387, "HSE06": 382}, "C11_GPa": {"r²SCAN+rVV10": 347, "r²SCAN": 344, "PBEsol": 325, "LDA": 346, "HSE06": 348}, "C12_GPa": {"r²SCAN+rVV10": 125, "r²SCAN": 120, "PBEsol": 117, "LDA": 127, "HSE06": 122}, "C13_GPa": {"r²SCAN+rVV10": 91, "r²SCAN": 88, "PBEsol": 87, "LDA": 94, "HSE06": 90}, "C44_GPa": {"r²SCAN+rVV10": 96, "r²SCAN": 97, "PBEsol": 90, "LDA": 94, "HSE06": 99}, "sound_speed_along_c_km_per_s": {"r²SCAN+rVV10": 8.47, "r²SCAN": 8.43, "PBEsol": 8.24, "LDA": 8.41, "HSE06": 8.45}, "gap_eV": {"r²SCAN+rVV10": 1.56, "r²SCAN": 1.55, "PBEsol": 1.09, "LDA": 1.31, "HSE06": 2.46}, "lattice_constants_A": {"r²SCAN+rVV10": [3.136, 5.105], "r²SCAN": [3.143, 5.116], "PBEsol": [3.142, 5.117], "LDA": [3.113, 5.073], "HSE06": [3.143, 5.108]}, "what_explains_them_in_r²SCAN+rVV10": {"c_over_a": 1.628, "mean_u": 0.3761, "least_and_most_buckling_of_a_column_A": [0.51, 0.82], "volume_per_cation_site_A3": 21.74, "density_g_per_cm3": 5.466, "by_element": {"Ga": {"coordination": 3.9, "bond_A": 1.934, "bader_charge_e": 1.67, "born_charge_11_33_e": [2.64, 2.78], "shift_against_N_pm_per_MV_per_cm": 0.24, "shift_against_N_pm_per_percent_of_strain": 0.84}, "Si": {"coordination": 3.9, "bond_A": 1.77, "bader_charge_e": 3.15, "born_charge_11_33_e": [3.18, 3.17], "shift_against_N_pm_per_MV_per_cm": 0.16, "shift_against_N_pm_per_percent_of_strain": 0.52}, "Li": {"coordination": 3.8, "bond_A": 1.992, "bader_charge_e": 0.87, "born_charge_11_33_e": [0.92, 0.99], "shift_against_N_pm_per_MV_per_cm": 0.22, "shift_against_N_pm_per_percent_of_strain": 0.83}, "N": {"coordination": 3.7, "bond_A": 1.897, "bader_charge_e": -1.85, "born_charge_11_33_e": [-2.59, -2.69]}}, "largest_shear_stress_that_the_held_shape_leaves_GPa": 0.6, "effective_polar_frequency_11_33_per_cm": [561, 552], "ions'_part_of_the_permittivity_33": {"linear": 5.05, "between fields of ±1 MV/cm": 5.05}, "with_the_ions_clamped": {"e33_C_per_m2": -0.78, "C33_GPa": 486}, "ions'_part_of_e33_C_per_m2": {"linear": 1.58, "between strains of ±0.5%": 1.58}}}}, "changes": {"from": "GaN, stress-free", "the wurtzite phase's static permittivity along c": {"r²SCAN+rVV10": -0.23, "r²SCAN": -0.24, "PBEsol": -0.24, "LDA": -0.16, "HSE06": -0.17, "methods_agree_on_the_sign": "yes"}, "the wurtzite phase's e33, in C/m²": {"r²SCAN+rVV10": 0.01, "r²SCAN": 0.0, "PBEsol": 0.03, "LDA": 0.04, "HSE06": 0.0, "methods_agree_on_the_sign": "too close to tell"}, "the wurtzite phase's d33 with its plane clamped, in pm/V": {"r²SCAN+rVV10": 0.12, "r²SCAN": 0.11, "PBEsol": 0.2, "LDA": 0.21, "HSE06": 0.1, "methods_agree_on_the_sign": "yes"}, "the wurtzite phase's thickness coupling kt², in %": {"r²SCAN+rVV10": 0.2, "r²SCAN": 0.1, "PBEsol": 0.2, "LDA": 0.3, "HSE06": 0.1, "methods_agree_on_the_sign": "too close to tell"}, "the wurtzite phase's C33, in GPa": {"r²SCAN+rVV10": -19, "r²SCAN": -19, "PBEsol": -20, "LDA": -22, "HSE06": -19, "methods_agree_on_the_sign": "yes"}}, "r²SCAN+rVV10_structure_of_the_wurtzite_phase": {"cell_A": [[9.408, 0.0, 0.0], [0.0, 10.863, 0.0], [0.0, 0.0, 10.21]], "fractional_positions": {"Ga": "0.9991 0.9997 0.0034; 0.1696 0.2511 0.9995; 0.0029 0.1678 0.2530; 0.1729 0.4204 0.2517; 0.0030 0.9978 0.5020; 0.1705 0.2477 0.5079; 0.0034 0.1674 0.7487; 0.1695 0.4147 0.7455; 0.0018 0.5041 0.0008; 0.9973 0.6712 0.2466; 0.1694 0.9123 0.2451; 0.0039 0.5041 0.4975; 0.1745 0.7445 0.5044; 0.0046 0.6714 0.7500; 0.1736 0.9144 0.7436; 0.3339 0.1663 0.2455; 0.4989 0.4251 0.2474; 0.4967 0.2488 0.5047; 0.3289 0.5060 0.9992; 0.4937 0.7463 0.0122; 0.4989 0.9079 0.2466; 0.4977 0.7439 0.5032; 0.4955 0.9174 0.7438; 0.8363 0.2540 0.0025; 0.6664 0.1719 0.2457; 0.6631 0.0005 0.4991; 0.8336 0.2494 0.4994; 0.6642 0.1690 0.7487; 0.8326 0.4180 0.7480; 0.6670 0.4987 0.0038; 0.8261 0.7504 0.0066; 0.8313 0.9125 0.2484; 0.6622 0.5029 0.4970; 0.8307 0.7476 0.5006; 0.6578 0.6674 0.7486; 0.8290 0.9162 0.7484", "Si": "0.1736 0.7498 0.0043; 0.3388 0.0034 0.0024; 0.4946 0.2456 0.9977; 0.3346 0.9975 0.4995; 0.4986 0.4089 0.7437; 0.3375 0.4993 0.5047; 0.6607 0.0040 0.0027; 0.8321 0.4184 0.2494", "Li": "0.3343 0.1651 0.7467; 0.3363 0.6649 0.2501; 0.3335 0.6674 0.7469; 0.6645 0.6665 0.2527", "N": "0.9998 0.0025 0.1906; 0.1670 0.2516 0.1904; 0.0024 0.1669 0.4405; 0.1824 0.4203 0.4455; 0.9995 0.9988 0.6929; 0.1640 0.2504 0.6906; 0.9999 0.1658 0.9408; 0.1656 0.4174 0.9357; 0.9888 0.4930 0.1943; 0.1590 0.7535 0.1719; 0.0033 0.6700 0.4353; 0.1822 0.9207 0.4369; 0.9987 0.5025 0.6866; 0.1627 0.7529 0.6872; 0.0123 0.6791 0.9441; 0.1855 0.9157 0.9455; 0.3332 0.0018 0.1736; 0.4999 0.2518 0.1712; 0.3352 0.1525 0.4379; 0.4869 0.4176 0.4390; 0.3334 0.9973 0.6678; 0.5066 0.2599 0.6906; 0.3445 0.1589 0.9534; 0.4977 0.3982 0.9251; 0.3343 0.4941 0.1813; 0.5011 0.7519 0.1903; 0.3341 0.6481 0.4524; 0.4872 0.9230 0.4380; 0.3490 0.4805 0.6777; 0.5021 0.7557 0.6900; 0.3205 0.6743 0.9441; 0.4996 0.9355 0.9446; 0.6672 0.0068 0.1744; 0.8373 0.2623 0.1940; 0.6637 0.1692 0.4337; 0.8343 0.4166 0.4249; 0.6649 0.0047 0.6880; 0.8326 0.2504 0.6890; 0.6548 0.1638 0.9488; 0.8349 0.4187 0.9367; 0.6794 0.4827 0.1900; 0.8343 0.7520 0.1877; 0.6663 0.6659 0.4467; 0.8321 0.9186 0.4385; 0.6525 0.4911 0.6936; 0.8315 0.7484 0.6940; 0.6617 0.6635 0.9386; 0.8138 0.9281 0.9428"}}, "run_times": ["one phase's search with PET-MAD, and its r²SCAN+rVV10 relaxations in our DFT code, 2 runs (96 atoms): 168 to 173 s each on 8 vCPUs (Intel Xeon).", "r²SCAN+rVV10 relaxations and responses to fields and strains, for 1 phase, in our DFT code (96 atoms): 3,607 s on 16 vCPUs (AMD EPYC).", "the phases relaxed again in r²SCAN, in our DFT code, with steps from PET-MAD (96 atoms): 100 s on 8 vCPUs (Intel Xeon).", "r²SCAN relaxations and responses to fields and strains, for 1 phase, in our DFT code (96 atoms): 3,051 s on 16 vCPUs (AMD EPYC).", "the phases relaxed again in PBEsol, in our DFT code, with steps from PET-MAD (96 atoms): 210 s on 8 vCPUs (Intel Xeon).", "PBEsol relaxations and responses to fields and strains, for 1 phase, in our DFT code (96 atoms): 3,272 s on 16 vCPUs (AMD EPYC).", "the phases relaxed again in LDA, in our DFT code, with steps from PET-MAD (96 atoms): 87 s on 8 vCPUs (Intel Xeon).", "LDA relaxations and responses to fields and strains, for 1 phase, in our DFT code (96 atoms): 1,260 s on 16 vCPUs (AMD EPYC).", "HSE06 relaxations and responses to fields and strains, for 1 phase, in our DFT code (96 atoms): 8,467 s on 16 vCPUs (AMD EPYC)."]}